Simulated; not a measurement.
{"formula": "ZnSc4N3", "space_group": "P6_3/mmc", "property": "phonon-limited electrical resistivity", "method": {"name": "An attempt at harmonic phonons and their coupling to the electrons by linear response in r²SCAN, without spin–orbit coupling, and then at the Boltzmann equation, whose result our own script scales to the converged plasma energy", "program": "dft", "known_error": "In our tests it gave 0.35 to 1.6 times the measured resistivities of 37 compounds, and typically 0.85 times."}, "notes": ["The DFT code relaxed the crystal again in r²SCAN, where its volume is the same. Linear response gave its harmonic phonons and their coupling to the electrons, on a mesh that stands for a supercell 13 Å wide. The electrons' smearing of 0.4 eV, with which the phonons were calculated, can hide a weak charge-density wave. For the sums over the Fermi surface, the phonons and their coupling were interpolated onto a much denser mesh."], "caution": "Some of these results are doubtful; see the notes after them.", "values": {"resistivity_300K_microohm_cm": null}, "structure": {"cell": {"a": 3.19, "c": 24.659}, "sites": [["Zn", "2c", "1/3", "2/3", 0.25], ["Sc", "4e", 0, 0, 0.1547], ["Sc", "4f", "1/3", "2/3", 0.0514], ["N", "2a", 0, 0, 0], ["N", "4f", "1/3", "2/3", 0.6071]], "relaxed_in": "r²SCAN", "starting_structure": "a calculated one from the Open Quantum Materials Database"}, "ground_state": {"method": "r²SCAN", "program": "dft", "energy_above_hull_meV_per_atom": 68, "magnetic_order": "ferromagnetic", "kind_of_order_is_decided_in_this_method": false}, "notes_on_the_results": {"notes": ["No value is given. The ground state has moments, which a run in PBEsol didn't keep, and this calculation is of the crystal without them.", "The run's numbers follow all the same. They may be far off.", "By the Boltzmann equation, phonons give a perfect crystal 51.6 μΩ cm at 300 K, as the inverse of its mean conductivity. It is 37.0 in the plane of a and b, and 250 along c.", "Carriers, in r²SCAN: a plasma energy of 2.97 eV, 0.39 states per eV per atom at the Fermi level, and a root mean square speed of 0.34 × 10⁶ m/s. The plasma energy is a root mean square over directions. It is 3.52 in the plane of a and b, and 1.27 along c.", "Scattering: λ = 0.40, and λ_tr = 0.51 with each collision counted by how much it turns the current. Half of λ_tr comes from phonons under 10.3 meV. The lifetime, by Drude's formula, is 10.8 fs.", "In μΩ cm, the resistivity is 1207 λ_tr over the square of the plasma energy in eV, times 0.94 for how fully 300 K excites the phonons, and times 0.80 for the rest: the current favours the states that scatter least, and the bands change within kT of the Fermi level. With only the temperature and the phonons' excitation changed, as in Ziman's formula, it rises by 0.372% per K at 300 K, and falls to 9.09 μΩ cm at 77 K, where that formula errs high. Half of the resistivity at 77 K comes from phonons under 6.1 meV.", "The mean free path, weighted by the current, is 5.49 nm. A square wire 8 nm wide along the best of three directions at right angles would have 53.7 μΩ cm, if its walls scatter every electron diffusely. Wires in other directions may differ: in our two tests on cubic metals, they gave up to 7% more in NiAl, and about twice as much in ReO₃.", "By Drude's formula, the resistivity is scaled from the plasma energy on the Fermi surface's mesh to the converged one. The mean free path isn't scaled, and its change with the mesh isn't given. With an eighth of the points on the mesh for the Fermi surface, the resistivity comes out within 1%, and the wire's differs by 1%. The full mesh's density of states is within 3% of the converged one. The phonons' own mesh wasn't refined. At q = (0, 0, 0.5) and q = (0.5, 0, 0.5) in the reciprocal axes of the cell that is given, where a distortion would double the primitive cell, the phonons are merely interpolated, so an instability there could be missed.", "The remaining notes are on the crystal's structure and ground state.", "DFT often gives a metal weak moments that the real one lacks, so this one's may not be real."]}, "run_times": {"this_property": ["r²SCAN single point, 2 runs (16 atoms): 10 s (49 k-points) and 28 s (512 k-points) on 4 vCPUs.", "r²SCAN relaxation (16 atoms, 288 k-points, 5 steps): 13 s on 16 vCPUs (AMD EPYC).", "r²SCAN DFPT electron–phonon coupling with its ground state, Boltzmann resistivity and Eliashberg equations (16 atoms, 432 k-points, 16-point q-mesh, 8,192-point fine k- and q-mesh): 77 min on 60 vCPUs (Intel Xeon).", "Together these used 78 vCPU-hours."]}}